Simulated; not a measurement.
{"material": "amorphous Ti₁₉Nb₁₁Te₇₀ oxide", "family": "optical oxide films and glasses", "design": {"base": "Te", "second": "Ti", "second_percent": 19, "third": "Nb", "third_percent": 11, "fourth": null, "fourth_percent": 0}, "nominal_atomic_percent": {"Nb": 3.6, "O": 67.27, "Te": 22.91, "Ti": 6.22}, "method": "One cell of this glass, which learned potentials quenched from the melt and DFT then relaxed. One cell's values scatter about the glass's. Springs kept the hot anions from pairing. So fast a quench leaves more disorder than a real glass has, and the composition may really crystallise or unmix. VASP then calculated the cells in r²SCAN+rVV10 at one k-point, without spin. A cell counts as relaxed if no force is over 0.15 eV/Å. A learned potential proposes how the ions follow a strain or a field, and directions in which it slides are pinned. That can leave one cell's modulus a fifth too high. The moduli are Voigt's averages, an upper bound. Neighbours are counted within 1.32 times the cation's usual distance to its three nearest anions, and their means are over the cations. The mean bond length averages each kind of bond's median. The formation energy is from the elements' crystals and molecules, whose runs had their own cutoff and k-meshes, with no correction. The electrons' responses are plain r²SCAN's. The spectrum is of independent electrons on a finer mesh, with the empty bands raised by HSE06's shift. Tauc's line is fitted where α is 30,000 to 200,000 per cm, and no gap is given where it ends well below the cells' lowest transitions. The index is at 633 nm, from ε∞ in a finite field, with that spectrum's dispersion.", "check_against_measurements": {"summary": "Against measurements on dense films and bulk glasses of oxides and oxynitrides, this method's mean error, and its root-mean-square error in a change, were: density 1% low and 5% (45 cases); Young's modulus 18% low and 21% (29 cases); index 1% high and 3% (34 cases); dielectric constant κ 3% low and 37% (76 cases); Tauc gap 13% low and 23% (31 cases, and 1 with no value). Over amorphous materials of all sorts, they were 1% high and 2% for 50 bond lengths, and 1% high and 13% for 53 coordination numbers. No formation energy or thermal conductivity was compared.", "properties": {"density": {"bar": "met", "least_change_taken_as_resolved": "12%"}, "Young's modulus": {"bar": "missed, with an error in a change of 21% (23% among films), against a bar of 11% and 64% for predicting no change", "least_change_taken_as_resolved": "26%"}, "refractive index": {"bar": "missed, with an error in a change of 4.1% among films, against a bar of 3.5% and 19% for predicting no change", "least_change_taken_as_resolved": "7%"}, "dielectric constant κ": {"bar": "missed, with an error in a change of 37% (45% among films), against a bar of 15% and 90% for predicting no change", "least_change_taken_as_resolved": "57%"}, "Tauc gap": {"bar": "missed, with an error in a change of 23%, against a bar of 9% and 39% for predicting no change", "least_change_taken_as_resolved": "26%"}, "mean bond length": {"bar": "missed, with an error in a change of 2.7% among films, against a bar of 2% and 22% for predicting no change", "least_change_taken_as_resolved": "4%"}, "mean coordination number": {"bar": "missed, with an error in a change of 13% (15% among films), against a bar of 10% and 69% for predicting no change", "least_change_taken_as_resolved": "17%"}}}, "atoms_in_the_cell": {"Nb": 4, "O": 68, "Te": 23, "Ti": 6}, "density_g_per_cm3": 5.256, "youngs_modulus_gpa": 54.711, "mean_coordination": 4.636, "mean_bond_length_angstrom": 1.963, "formation_energy_ev_per_atom": -1.742, "static_dielectric_constant": 31.854, "refractive_index": 2.239, "tauc_gap_ev": 3.835, "bulk_modulus_gpa": 43.628, "shear_modulus_gpa": 21.189, "electronic_dielectric_constant": 4.719, "hse06_gap_between_levels_at_gamma_ev": 3.886, "failures": [], "structure_from_the_learned_potential": {"cubic_cell_side_angstrom": 11.31, "positions_angstrom": {"Nb": [[8.527, 8.174, 8.187], [0.283, 7.751, 5.899], [3.077, 0.532, 4.104], [4.145, 8.055, 10.688]], "O": [[7.387, 6.626, 8.812], [0.62, 11.31, 7.562], [5.826, 8.734, 0.357], [2.886, 2.096, 5.568], [9.79, 9.02, 0.544], [2.036, 10.493, 3.222], [5.083, 2.019, 7.505], [0.41, 6.292, 1.127], [3.131, 5.156, 1.288], [4.758, 0.743, 0.221], [8.95, 11.177, 1.997], [5.079, 5.563, 5.901], [6.979, 1.867, 1.155], [9.012, 6.671, 2.408], [2.829, 2.497, 0.515], [2.893, 6.452, 7.526], [0.335, 0.636, 1.524], [7.751, 1.367, 6.678], [4.891, 8.577, 8.861], [0.303, 3.322, 4.409], [0.702, 9.897, 9.945], [9.515, 2.131, 0.033], [6.374, 6.857, 2.399], [0.783, 8.435, 7.64], [0.519, 3.621, 1.481], [7.355, 9.339, 2.376], [2.066, 2.026, 3.227], [9.275, 10.174, 7.473], [0.735, 5.608, 8.943], [4.36, 8.274, 5.928], [2.291, 7.586, 10.543], [7.832, 4.123, 10.623], [9.623, 2.747, 2.624], [3.967, 7.556, 1.301], [9.511, 7.793, 6.358], [9.417, 4.64, 7.862], [2.449, 0.735, 9.634], [4.524, 0.675, 3.104], [1.176, 9.174, 1.158], [9.473, 4.796, 0.9], [7.028, 1.723, 9.6], [8.82, 5.48, 4.971], [9.231, 11.228, 10.211], [1.889, 7.479, 5.059], [3.734, 10.887, 5.643], [9.079, 10.236, 4.724], [3.583, 9.899, 10.673], [7.897, 9.228, 9.496], [6.647, 3.483, 5.296], [4.183, 3.675, 3.846], [9.894, 7.231, 9.004], [0.062, 5.797, 6.257], [9.534, 1.593, 8.432], [4.96, 6.387, 10.079], [6.798, 8.251, 6.965], [1.659, 5.118, 3.35], [11.228, 3.336, 9.778], [0.531, 3.478, 7.093], [4.013, 6.443, 3.756], [0.157, 9.683, 5.461], [6.315, 10.0, 4.667], [2.954, 3.579, 8.237], [7.426, 1.19, 3.994], [2.528, 4.801, 5.761], [5.142, 3.391, 10.768], [10.638, 7.464, 4.11], [7.148, 4.421, 1.885], [11.129, 0.591, 4.008]], "Te": [[1.713, 9.996, 8.318], [8.776, 7.304, 4.564], [10.688, 1.499, 10.03], [5.43, 9.753, 6.308], [8.35, 10.188, 0.399], [5.596, 4.855, 4.233], [0.448, 8.219, 11.004], [5.15, 2.376, 1.159], [6.293, 1.645, 5.491], [6.526, 3.53, 9.452], [10.279, 5.179, 9.478], [10.699, 5.264, 2.346], [8.02, 0.338, 8.524], [2.567, 6.634, 2.515], [3.225, 1.834, 7.487], [5.556, 8.575, 2.238], [10.331, 11.086, 6.025], [2.864, 0.22, 0.067], [7.709, 6.046, 1.109], [1.911, 4.101, 0.219], [0.191, 10.372, 2.576], [5.591, 6.891, 8.228], [10.31, 4.156, 6.129]], "Ti": [[7.871, 10.787, 3.542], [0.043, 2.09, 2.973], [2.228, 3.657, 4.343], [1.777, 4.85, 7.545], [8.489, 3.011, 1.202], [3.443, 6.607, 5.828]]}}, "structure_relaxed_by_dft": {"cubic_cell_side_angstrom": 11.393, "positions_angstrom": {"Nb": [[8.583, 8.217, 8.232], [0.279, 7.782, 5.933], [3.093, 0.57, 4.152], [4.181, 8.135, 10.796]], "O": [[7.426, 6.69, 8.899], [0.588, 11.325, 7.619], [5.845, 8.804, 0.413], [2.913, 2.112, 5.606], [10.001, 9.253, 0.599], [2.023, 10.626, 3.264], [5.058, 2.034, 7.546], [0.422, 6.346, 1.141], [3.132, 5.158, 1.263], [4.793, 0.808, 0.208], [8.91, 11.287, 2.01], [5.076, 5.571, 5.924], [7.026, 1.93, 1.131], [9.096, 6.706, 2.437], [2.817, 2.544, 0.457], [2.871, 6.506, 7.533], [0.304, 0.657, 1.559], [7.777, 1.375, 6.787], [4.925, 8.66, 8.965], [0.285, 3.386, 4.443], [0.688, 9.932, 9.996], [9.618, 2.239, 0.004], [6.452, 6.883, 2.428], [0.757, 8.467, 7.692], [0.519, 3.666, 1.473], [7.372, 9.374, 2.465], [2.032, 2.051, 3.275], [9.31, 10.231, 7.512], [0.745, 5.627, 8.973], [4.443, 8.298, 5.952], [2.307, 7.683, 10.694], [7.879, 4.167, 10.69], [9.702, 2.78, 2.619], [4.053, 7.52, 1.314], [9.576, 7.807, 6.395], [9.549, 4.621, 7.897], [2.514, 0.708, 9.689], [4.538, 0.731, 3.154], [1.21, 9.303, 1.17], [9.545, 4.842, 0.916], [7.067, 1.791, 9.606], [8.959, 5.493, 4.977], [9.16, 0.025, 10.406], [1.903, 7.542, 5.106], [3.742, 10.921, 5.658], [9.136, 10.286, 4.75], [3.629, 9.988, 10.82], [8.155, 9.23, 9.641], [6.633, 3.469, 5.327], [4.178, 3.697, 3.858], [9.96, 7.166, 9.005], [0.061, 5.813, 6.271], [9.617, 1.566, 8.543], [4.997, 6.476, 10.142], [6.859, 8.37, 7.11], [1.695, 5.135, 3.332], [0.031, 3.271, 9.825], [0.563, 3.504, 7.095], [4.029, 6.444, 3.765], [0.127, 9.73, 5.505], [6.343, 10.115, 4.769], [2.966, 3.618, 8.258], [7.498, 1.173, 4.081], [2.521, 4.857, 5.773], [5.202, 3.416, 10.811], [10.72, 7.523, 4.154], [7.238, 4.459, 1.886], [11.17, 0.616, 4.034]], "Te": [[1.679, 10.018, 8.365], [8.87, 7.314, 4.594], [10.792, 1.52, 10.136], [5.388, 9.849, 6.351], [8.43, 10.238, 0.411], [5.596, 4.855, 4.275], [0.465, 8.317, 11.136], [5.211, 2.439, 1.113], [6.353, 1.627, 5.557], [6.589, 3.606, 9.509], [10.363, 5.248, 9.482], [10.813, 5.28, 2.328], [8.071, 0.392, 8.632], [2.626, 6.632, 2.477], [3.214, 1.865, 7.534], [5.608, 8.581, 2.284], [10.366, 11.101, 6.09], [2.919, 0.247, 0.045], [7.798, 6.091, 1.145], [1.893, 4.132, 0.179], [0.211, 10.47, 2.604], [5.639, 6.989, 8.317], [10.431, 4.152, 6.122]], "Ti": [[7.909, 10.846, 3.583], [0.032, 2.085, 3.001], [2.244, 3.699, 4.355], [1.788, 4.881, 7.57], [8.574, 3.053, 1.205], [3.456, 6.651, 5.851]]}}, "run_times": ["melt and quench on the learned potential PET-MAD-S 1.6 (with VASP's single points, to correct its pressure), 6 runs (97 to 101 atoms): 6,287 to 6,856 s each on 4 vCPUs (AMD EPYC).", "r²SCAN+rVV10 relaxation in VASP, 6 runs (97 to 101 atoms): 455 to 1,359 s each on 16 vCPUs (AMD EPYC, Intel Xeon).", "r²SCAN response to a field in VASP, 4 runs (97 to 101 atoms): 1,001 to 2,672 s each on 16 vCPUs (AMD EPYC, Intel Xeon).", "r²SCAN+rVV10 force constants in VASP, 4 runs (97 to 101 atoms): 464 to 1,013 s each on 16 vCPUs (AMD EPYC).", "r²SCAN+rVV10 elastic constants in VASP, 6 runs (97 to 101 atoms): 994 to 1,680 s each on 16 vCPUs (AMD EPYC, Intel Xeon).", "HSE06 levels in VASP, 4 runs (97 to 101 atoms): 161 to 318 s each on 16 vCPUs (AMD EPYC, Intel Xeon).", "r²SCAN optical spectrum in VASP, 4 runs (97 to 101 atoms): 341 to 917 s each on 16 vCPUs (AMD EPYC, Intel Xeon)."]}